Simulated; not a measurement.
{"formula": "YCo(CN)6", "space_group": "P6_3/mmc", "property": "electronic permittivity and Born charges", "method": {"name": "HSE06 perturbation theory, with the ions held, on the structure from r²SCAN", "program": "dft", "known_error": "In our tests of HSE06 on 19 crystals without moments, the electronic permittivity was typically 2% from the measured one, and at worst 35% too low."}, "notes": ["The indices and the reflectance, at normal incidence, hold well below the gap and above the vibrations, and the polarisability is by Clausius and Mossotti's relation. A single permittivity is a mean over directions, and the single index and the reflectance follow from the mean electronic permittivity. The principal indices are listed lowest first, and the birefringence is their spread.", "Tensors have x along a and y in the plane of a and b, and a Born tensor is that of the atom at its site's listed position, with a row for each direction of the field.", "The structure's stability wasn't tested in HSE06.", "The remaining notes are on the crystal's structure and ground state.", "The gap in r²SCAN is typically 20 to 30% too narrow, by our tests.", "r²SCAN puts the magnetic metals Cr, Fe and Co too low in energy beside many of their compounds, so this crystal's energy above the hull may be too high."], "structure": {"cell": {"a": 7.413, "c": 13.001}, "sites": [["Y", "2c", "1/3", "2/3", 0.25], ["Co", "2a", 0, 0, 0], ["C", "12k", 0.1183, 0.2366, 0.0833], ["N", "12k", 0.191, 0.382, 0.136]], "relaxed_in": "r²SCAN", "starting_structure": "a calculated one from the Materials Cloud three-dimensional crystals database, as copied in the data set Massive Atomic Diversity"}, "values": {"electronic_permittivity": 2.26, "refractive_index": 1.5, "principal_refractive_indices": [1.49, 1.49, 1.529], "birefringence": 0.039, "reflectance_below_the_gap": 0.04, "electronic_polarisability_Å3_per_formula_unit": 21.8, "electronic_permittivity_tensor": [[2.22, 0, 0], [0, 2.22, 0], [0, 0, 2.34]], "born_charges_e": [{"site": "Y", "mean": 4.32, "tensor": [[4.03, 0, 0], [0, 4.03, 0], [0, 0, 4.89]]}, {"site": "Co", "mean": -0.84}, {"site": "C", "mean": 0.62, "tensor": [[0.31, 0, 0], [0, 0.91, 0.42], [0, 0.44, 0.64]]}, {"site": "N", "mean": -1.2, "tensor": [[-0.42, 0, 0], [0, -1.86, -0.98], [0, -1.01, -1.31]]}]}, "ground_state": {"method": "r²SCAN", "program": "dft", "energy_above_hull_meV_per_atom": 235, "magnetic_order": "none"}, "run_times": {"this_property": ["HSE06 single point (28 atoms, 2×2×2 k-mesh): 16 s on 16 vCPUs (AMD EPYC).", "HSE06 DFPT permittivity and Born charges with their ground state (28 atoms, 2×2×2 k-mesh): 4.3 min on 32 vCPUs (AMD EPYC).", "Together these used 2.4 vCPU-hours."]}}